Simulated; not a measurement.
{"title": "On GaF₃(01-12) at its fivefold site, one Ga atom takes 3 Cl in exchange for the surface's halide", "sort": "ligand exchange", "process": "A model of a step in thermal atomic layer etching. Materials and reagents are varied systematically, so this pair needn't be a known or workable etch.", "surface": "GaF₃(01-12) at its fivefold site. The reacting atom is one of the top Ga atoms, chosen for its low coordination. It starts with 5 F as neighbours, of which no F is terminal.", "notation": "Each energy is that of its equation's right side less the left, so it's negative where energy is released. What isn't in square brackets is a gas.", "series": [{"series": "On fluorides and fluorinated surfaces, a metal atom takes 3 Cl in exchange for the surface's halide", "what_changes": "the surface", "here": "GaF₃(01-12) at its fivefold site"}, {"series": "On surfaces of GaF₃, a metal atom takes 3 Cl in exchange for the surface's halide", "what_changes": "the face or the site", "here": "GaF₃(01-12) at its fivefold site"}, {"series": "On the fivefold site of the (01-12) face of a trifluoride of corner-sharing octahedra, a metal atom takes 3 Cl in exchange for the surface's halide", "what_changes": "the compound", "here": "GaF₃"}, {"series": "On GaF₃(01-12) at its fivefold site, one Ga atom takes 3 of an anionic ligand in exchange for the surface's halide", "what_changes": "the ligand", "here": "Cl"}, {"series": "On GaF₃(01-12) at its fivefold site, one Ga atom takes one Cl after another", "what_changes": "their number", "here": 3}, {"series": "On fluorides and fluorinated surfaces, a metal atom takes as many Cl as its valence", "what_changes": "the surface", "here": "GaF₃(01-12) at its fivefold site"}], "method": {"slab": "The slab was cut from the crystal, at r²SCAN+rVV10's lattice, as a stoichiometric and nonpolar one whose ending the learned potential PET-MAD chose. Both its sides were relaxed in r²SCAN+rVV10 before its lowest atoms were held. For this record DFT relaxed all but the 56 held atoms of the slab's 192 (Ga₄₈F₁₄₄), in a periodic cell of 14.21 by 14.21 Å at 86° (2.01 nm²) that is 30 Å high.", "dft": "Plane-wave PAW DFT in our DFT code, with a cutoff of 570 eV (around which the plane waves fade out), the Γ point alone, Gaussian smearing of 0.02 eV and a dipole correction. Each gas is one molecule in a box, at the same cutoff. Structures were converged on r²SCAN+rVV10's own forces, to 0.03 eV/Å unless a doubt says otherwise, by our optimiser, in which a learned potential only chooses the next point. Each energy is then a single point with a search for lower electronic states, magnetic ones included. The values in HSE06-D3(BJ), rev-vdW-DF2, RPBE and ωB97M-V are such single points on r²SCAN+rVV10's structures, and not those methods' own minima or saddles. RPBE has no dispersion term, so can put a state that dispersion binds, as it does a large adsorbed molecule, far too high.", "search": "Each changed surface was searched with the potential PET-MAD-S 1.6, learned from r²SCAN without spin, with D3(BJ) added, in 432 to 672 relaxations from random starts, short hot dynamics, ligands placed anew and hops of anions. Only forms in which every ligand is whole and bonded to the reacting atom, and no other metal atom has moved by over 1.6 Å, were counted. Those counts include a deeper search, from new starts and with more moves of anions, for the surface with 2 Cl on its Ga atom and 2 F fewer, the surface with 3 Cl on its Ga atom and 3 F fewer and the surface without its Ga atom and 3 F. The vacancy was also searched without the limit on moves. More starts were then made from these states' forms and their relatives' (with other ligands, or more or fewer, on this slab or a like one), and most were first relaxed and ranked with a second learned potential. Such a start led DFT to the given form of [the surface without its Ga atom and 3 F, with its other metal atoms free to change sites]. This record's counts and times leave out that ranking, and the starts that weren't kept. Molecules' shapes and spins were searched with the learned potential OrbMol-v2. DFT relaxed the lowest one or few of each, and its own lowest is given. A lower form may exist.", "crystal": "The bulk crystal is GaF₃ in the space group R-3c, relaxed in r²SCAN+rVV10, with a 5×5×5 mesh of k-points."}, "known_errors": ["This sort missed our check against the temperatures at which chlorosilanes and TiCl₄ begin to etch fluoride powders, which tests only an order. Over 17 cases, the energy of an atom's whole removal from one flat face in r²SCAN+rVV10 put 28 of 38 like pairs (74%) in the measured order, where the mark was 75% and chance gives 50%. Those cases rest on seven slabs, and no other ligand or sort of surface was tested.", "A search with twice the effort and another seed led DFT to a form of one of the changed surfaces over 0.1 eV lower in 11 of 46 repeated cases (by up to 1.33 eV). Those repeats were made without any deeper search. On halides, slabs with 1.5 to 2.1 times the atoms changed 12 cases' energies by 0.076 eV on average (2.1% of their mean size), and by at most 0.22. VASP, on the same structures and where it found the same total moments, changed 26 cases' energies by 0.035 eV on average (1.3% of their mean size), and by at most 0.18. A finer k-mesh changed 24 cases' energies by 0.007 eV on average (0.2% of their mean size), and by at most 0.08.", "With two or more ligands on the atom, one search alone can miss a far lower form. ", "Molecules and crystals passed our check of the changes between like cases, against measured or tabulated enthalpies, which include the vibrations that these energies lack. r²SCAN+rVV10's mean errors, with their shares of the enthalpies' mean size, were 0.17 eV (5%) for 19 sublimations of halides, 0.10 eV (9%) for 13 gaseous dimers and adducts, 0.31 eV (33%) for 9 gas reactions that each exchange two to four F for Cl (half of it from InF₃ alone) and 0.33 eV (35%) for 4 reactions that form gaseous acetylacetonates. In the first two groups its values mostly lie above the enthalpies. On r²SCAN+rVV10's structures the four shares were 4, 8, 50 and 52% in HSE06-D3(BJ); 11, 10, 39 and 46% in rev-vdW-DF2; 43, 42, 41 and 53% in RPBE; 4, 5, 35 and 24% in ωB97M-V.", "Energies are electronic ones, extrapolated to no smearing, with no zero-point, thermal or entropy terms and no spin–orbit coupling. They hold for this slab and coverage, and the slab's size wasn't varied for this case.", "These are differences between minima. No barrier was calculated, nor any decomposition of the ligands, and each gas is the one written molecule, though some would condense or form larger ones."], "values": [{"quantity": "energy to take up the last ligand from its acid", "definition": "[the surface with 2 Cl on its Ga atom and 2 F fewer] + HCl → [the surface with 3 Cl on its Ga atom and 3 F fewer] + HF", "eV": {"r²SCAN+rVV10": 0.74, "HSE06-D3(BJ)": 0.48, "rev-vdW-DF2": 0.43, "RPBE": -0.14, "ωB97M-V": 0.68}, "agreement": "The 4 methods with dispersion agree on the sign, and span 0.31 eV, or 42% of r²SCAN+rVV10's value. RPBE, without dispersion, has the opposite sign to r²SCAN+rVV10."}, {"quantity": "energy for the atom to leave with its ligands", "definition": "[the surface with 3 Cl on its Ga atom and 3 F fewer] → [the surface without its Ga atom and 3 F] + GaCl₃", "eV": {"r²SCAN+rVV10": 2.68, "HSE06-D3(BJ)": 2.34, "rev-vdW-DF2": 2.06, "RPBE": 0.7, "ωB97M-V": 2.53}, "agreement": "The 4 methods with dispersion agree on the sign, and span 0.62 eV, or 23% of r²SCAN+rVV10's value. RPBE, without dispersion, has the same sign as r²SCAN+rVV10."}, {"quantity": "energy for the atom to leave as its plain halide", "definition": "[the starting surface] → [the surface without its Ga atom and 3 F] + GaF₃", "eV": {"r²SCAN+rVV10": 4.76, "HSE06-D3(BJ)": 4.23, "rev-vdW-DF2": 3.73, "RPBE": 2.28, "ωB97M-V": 4.55}, "agreement": "The 4 methods with dispersion agree on the sign, and span 1.03 eV, or 22% of r²SCAN+rVV10's value. RPBE, without dispersion, has the same sign as r²SCAN+rVV10."}, {"quantity": "energy of the whole removal from this site", "definition": "[the starting surface] + 3 HCl → [the surface without its Ga atom and 3 F] + GaCl₃ + 3 HF", "eV": {"r²SCAN+rVV10": 3.61, "HSE06-D3(BJ)": 2.89, "rev-vdW-DF2": 2.62, "RPBE": 1.2, "ωB97M-V": 3.36}, "agreement": "The 4 methods with dispersion agree on the sign, and span 0.99 eV, or 27% of r²SCAN+rVV10's value. RPBE, without dispersion, has the same sign as r²SCAN+rVV10."}, {"quantity": "energy of the vacancy's healing", "definition": "[the surface without its Ga atom and 3 F] → [the surface without its Ga atom and 3 F, with its other metal atoms free to change sites]", "eV": {"r²SCAN+rVV10": -1.06, "HSE06-D3(BJ)": -1.05, "rev-vdW-DF2": -1.06, "RPBE": -1.36, "ωB97M-V": -1.1}, "agreement": "The 4 methods with dispersion agree on the sign, and span 0.05 eV, or 5% of r²SCAN+rVV10's value. RPBE, without dispersion, has the same sign as r²SCAN+rVV10."}, {"quantity": "energy of the whole removal from the bulk crystal", "definition": "[one Ga atom's share of the bulk crystal] + 3 HCl → GaCl₃ + 3 HF", "eV": {"r²SCAN+rVV10": 1.78, "HSE06-D3(BJ)": 1.19, "rev-vdW-DF2": 1.1, "RPBE": 0.06, "ωB97M-V": 1.57}, "agreement": "The 4 methods with dispersion agree on the sign, and span 0.68 eV, or 38% of r²SCAN+rVV10's value. RPBE, without dispersion, has the same sign as r²SCAN+rVV10."}, {"quantity": "energy to take up the last ligand from another reagent", "definition": "[the surface with 2 Cl on its Ga atom and 2 F fewer] + SiCl₄ → [the surface with 3 Cl on its Ga atom and 3 F fewer] + SiFCl₃", "eV": {"r²SCAN+rVV10": 0.2, "HSE06-D3(BJ)": 0.05, "rev-vdW-DF2": -0.05, "RPBE": -0.61, "ωB97M-V": 0.15}, "agreement": "The 4 methods with dispersion disagree on the sign, and span 0.25 eV, or 125% of r²SCAN+rVV10's value. RPBE, without dispersion, has the opposite sign to r²SCAN+rVV10."}, {"quantity": "energy of the whole removal from this site by that reagent", "definition": "[the starting surface] + 3 SiCl₄ → [the surface without its Ga atom and 3 F] + GaCl₃ + 3 SiFCl₃", "eV": {"r²SCAN+rVV10": 1.98, "HSE06-D3(BJ)": 1.58, "rev-vdW-DF2": 1.18, "RPBE": -0.19, "ωB97M-V": 1.8}, "agreement": "The 4 methods with dispersion agree on the sign, and span 0.80 eV, or 40% of r²SCAN+rVV10's value. RPBE, without dispersion, has the opposite sign to r²SCAN+rVV10."}], "notes": ["In the search for the surface with 2 Cl on its Ga atom and 2 F fewer, the learned potential met a form 0.73 eV below its own lowest, in which a ligand was no longer bonded to the reacting atom, and which DFT didn't calculate. That form was passed over, so the state may be metastable.", "In the search for the surface with 3 Cl on its Ga atom and 3 F fewer, the learned potential met a form 1.29 eV below its own lowest, in which a ligand was no longer bonded to the reacting atom, and which DFT didn't calculate. That form was passed over, so the state may be metastable.", "With 3 Cl, the Ga atom has moved 3.3 Å from its site, and is already partly removed.", "The energies of leaving and removal are to the vacancy at the atom's own site. Adding the energy of healing gives them once its neighbours have moved."], "states": {"about": "All of these are r²SCAN+rVV10's, unless a key names another method. An atom's number is its place in the cell, and a bonded neighbour is any atom within about 1.3 times the sum of the covalent radii. A slab's gap and edges are those of the whole thin slab at its k-points, surface states and underside included, so they aren't the material's own. Where a molecule has no bound empty level, its LUMO is a state of its box. The dipole is the whole cell's, and is positive where its positive end is on top. Numbers differ from state to state. Positions are those of the reacting atom, its ligands and their bonded neighbours, or of the atoms around a vacancy, with the vacuum along +z.", "each": [{"state": "the starting surface", "formula": "Ga₄₈F₁₄₄", "bonded_neighbours_Å": {"Ga44": "F173 1.83, F96 1.84, F172 1.84, F171 1.85, F175 1.85"}, "bonds_that_tie_it_to_the_surface_Å": {"Ga44": [1.83, 1.84, 1.84, 1.85, 1.85]}, "bader_charges_e": {"Ga44": 2.23}, "gap_eV": {"r²SCAN+rVV10": 4.49, "HSE06-D3(BJ)": 6.03}, "band_edges_from_the_vacuum_eV": {"r²SCAN+rVV10": {"highest_filled": -10.25, "lowest_empty": -5.76}, "HSE06-D3(BJ)": {"highest_filled": -11.43, "lowest_empty": -5.4}}, "dipole_e_Å": 0.0, "positions_Å": "Ga44 1.17 7.77 14.68; F96 -0.48 7.32 15.37; F171 2.97 8.10 14.45; F172 1.01 9.45 15.44; F173 0.60 8.18 12.99; F175 1.55 5.98 14.48"}, {"state": "the surface with 2 Cl on its Ga atom and 2 F fewer", "formula": "Ga₄₈Cl₂F₁₄₂", "other_starts_relaxed_by_dft_lie_higher_by_eV": [0.08], "bonded_neighbours_Å": {"Ga44": "F171 1.88, F170 1.89, F174 1.91, F172 1.91, Cl192 2.26, Cl191 2.58"}, "bonds_that_tie_it_to_the_surface_Å": {"Ga44": [1.88, 1.89, 1.91, 1.91]}, "ligands'_bonds_to_metal_atoms_Å": ["Cl: Cl191–Ga44 2.58, Cl191–Ga46 2.26", "Cl: Cl192–Ga15 2.35, Cl192–Ga44 2.26"], "rise_from_its_starting_place_Å": 0.2, "bader_charges_e": {"Ga44": 2.07, "Cl191": -0.54, "Cl192": -0.53, "sum over the ligands": -1.07}, "gap_eV": {"r²SCAN+rVV10": 4.0, "HSE06-D3(BJ)": 5.21}, "dipole_e_Å": 0.35}, {"state": "the surface with 3 Cl on its Ga atom and 3 F fewer", "formula": "Ga₄₈Cl₃F₁₄₁", "other_starts_relaxed_by_dft_lie_higher_by_eV": [0.16, 0.26, 0.64], "bonded_neighbours_Å": {"Ga44": "F181 1.86, F96 1.87, Cl190 2.10, Cl192 2.37, Cl191 2.50"}, "bonds_that_tie_it_to_the_surface_Å": {"Ga44": [1.86, 1.87]}, "ligands'_bonds_to_metal_atoms_Å": ["Cl: Cl190–Ga44 2.10", "Cl: Cl191–Ga44 2.50, Cl191–Ga48 2.25", "Cl: Cl192–Ga15 2.26, Cl192–Ga44 2.37"], "rise_from_its_starting_place_Å": 2.45, "bader_charges_e": {"Ga44": 1.88, "Cl190": -0.52, "Cl191": -0.57, "Cl192": -0.53, "sum over the ligands": -1.62}, "gap_eV": {"r²SCAN+rVV10": 3.77, "HSE06-D3(BJ)": 4.82}, "band_edges_from_the_vacuum_eV": {"r²SCAN+rVV10": {"highest_filled": -8.76, "lowest_empty": -4.98}, "HSE06-D3(BJ)": {"highest_filled": -9.43, "lowest_empty": -4.61}}, "dipole_e_Å": 1.0, "positions_Å": "Ga15 -2.69 7.78 14.93; Ga44 -0.07 9.70 17.13; Ga48 1.49 11.31 14.98; F96 0.90 9.56 15.54; F181 -1.52 10.73 16.63; Cl190 0.45 9.18 19.10; Cl191 1.15 11.88 17.13; Cl192 -1.21 7.68 16.64"}, {"state": "HCl", "formula": "HCl", "bonded_neighbours_Å": {"H1": "Cl2 1.28"}, "bader_charges_e": {"H1": 0.29, "Cl2": -0.29}}, {"state": "HF", "formula": "HF", "bonded_neighbours_Å": {"H1": "F2 0.92"}, "bader_charges_e": {"H1": 0.72, "F2": -0.72}}, {"state": "the surface without its Ga atom and 3 F", "formula": "Ga₄₇F₁₄₁", "other_starts_relaxed_by_dft_lie_higher_by_eV": [0.08, 0.1, 0.12, 0.19], "bonded_neighbours_Å": {"F170": "Ga40 1.77", "F172": "Ga44 1.72", "F95": "Ga15 1.73", "Ga47": "F180 1.72, F158 1.84, F173 1.89, F166 1.92, F76 1.93", "Ga44": "F172 1.72, F168 1.85, F169 1.89, F98 1.91, F171 1.92", "Ga45": "F179 1.72, F140 1.83, F127 1.86, F148 1.94, F167 1.97", "Ga31": "F174 1.86, F138 1.87, F141 1.90, F139 1.91, F137 1.92, F140 1.94"}, "gap_eV": {"r²SCAN+rVV10": 4.33, "HSE06-D3(BJ)": 5.87}, "dipole_e_Å": 0.64, "positions_Å": "Ga31 8.52 7.81 14.83; Ga44 1.09 4.17 14.93; Ga45 5.00 7.67 15.12; Ga47 1.45 11.27 14.92; F95 12.64 7.85 16.36; F170 0.66 8.26 12.97; F172 1.39 5.84 15.25"}, {"state": "GaCl₃", "formula": "GaCl₃", "bonded_neighbours_Å": {"Ga1": "Cl4 2.10, Cl3 2.10, Cl2 2.10"}, "bader_charges_e": {"Ga1": 1.61, "Cl2": -0.54, "Cl3": -0.54, "Cl4": -0.54}, "homo_lumo_gap_eV": {"r²SCAN+rVV10": 5.66, "HSE06-D3(BJ)": 6.61}, "positions_Å": "Ga1 7.93 8.04 7.93; Cl2 7.78 6.52 9.37; Cl3 6.42 9.49 7.78; Cl4 9.58 8.11 6.63"}, {"state": "GaF₃", "formula": "GaF₃", "bonded_neighbours_Å": {"Ga1": "F4 1.72, F2 1.72, F3 1.72"}, "bader_charges_e": {"Ga1": 2.07, "F4": -0.69}}, {"state": "the surface without its Ga atom and 3 F, with its other metal atoms free to change sites", "formula": "Ga₄₇F₁₄₁", "other_starts_relaxed_by_dft_lie_higher_by_eV": [0.74, 0.94, 0.95, 1.15, 1.26], "bonded_neighbours_Å": {"F172": "Ga45 1.95, Ga44 1.96", "Ga45": "F95 1.85, F170 1.86, F169 1.90, F172 1.95, F97 1.98, F96 1.99", "F169": "Ga45 1.90, Ga47 1.97", "F170": "Ga45 1.86, Ga40 1.89", "F95": "Ga45 1.85, Ga15 1.92", "Ga15": "F174 1.71, F179 1.89, F99 1.90, F177 1.91, F95 1.92", "Ga31": "F139 1.72, F138 1.84, F137 1.90, F166 1.91, F127 2.01", "Ga16": "F102 1.85, F101 1.87, F100 1.89, F177 1.90, F99 1.91, F98 1.93"}, "gap_eV": {"r²SCAN+rVV10": 4.44, "HSE06-D3(BJ)": 5.98}, "dipole_e_Å": 0.3}, {"state": "SiCl₄", "formula": "SiCl₄", "bonded_neighbours_Å": {"Si1": "Cl3 2.02, Cl2 2.02, Cl5 2.02, Cl4 2.02"}, "bader_charges_e": {"Si1": 3.03, "Cl5": -0.76}}, {"state": "SiFCl₃", "formula": "SiCl₃F", "bonded_neighbours_Å": {"Si1": "F2 1.57, Cl3 2.01, Cl4 2.01, Cl5 2.01"}, "bader_charges_e": {"Si1": 3.14, "F2": -0.86, "Cl5": -0.76}}]}, "run_times": ["r²SCAN+rVV10 relaxation in our DFT code, with the learned potential PET-MAD choosing the steps, 21 runs (188 to 192 atoms): 59 to 362 s each on 16 vCPUs (AMD EPYC, AMD EPYC 9755, Intel Xeon).", "r²SCAN+rVV10 single point in our DFT code, with a search for lower electronic states, 21 runs (188 to 192 atoms): 98 to 289 s each on 16 vCPUs (AMD EPYC, AMD EPYC 9755, Intel Xeon).", "search for low forms with the learned potential PET-MAD and D3(BJ), 9 runs (188 to 192 atoms): 2,351 to 6,028 s each on 16 vCPUs (AMD EPYC, Intel Xeon).", "search for low forms with the learned potential PET-MAD and D3(BJ) (192 atoms): 2,441 s on 32 vCPUs (Intel Xeon).", "rev-vdW-DF2 single point in our DFT code, with a search for lower electronic states, 5 runs (188 to 192 atoms): 71 to 364 s each on 16 vCPUs (AMD EPYC, AMD EPYC 9755, Intel Xeon).", "RPBE single point in our DFT code, with a search for lower electronic states, 5 runs (188 to 192 atoms): 50 to 176 s each on 16 vCPUs (AMD EPYC, AMD EPYC 9755).", "HSE06-D3(BJ) single point in our DFT code, with a search for lower electronic states, 3 runs (188 to 192 atoms): 20 to 22 s each on one H200.", "ωB97M-V single point in our DFT code, with a search for lower electronic states, 2 runs (192 atoms): 57 to 58 s each on one H200.", "HSE06-D3(BJ) single point in our DFT code, with a search for lower electronic states (192 atoms): 1,463 s on 16 vCPUs (AMD EPYC 9755).", "a run of our DFT code that needed more memory (192 atoms): 1,024 s on 16 vCPUs (AMD EPYC).", "ωB97M-V single point in our DFT code, with a search for lower electronic states (192 atoms): 2,385 s on 32 vCPUs (AMD EPYC 9755).", "search for a molecule's low forms with the learned potential OrbMol-v2, 6 runs (2 to 5 atoms): 9 to 20 s each on 8 vCPUs (AMD EPYC).", "r²SCAN+rVV10 relaxation of a molecule in our DFT code, with the learned potential OrbMol-v2 choosing the steps, 6 runs (2 to 5 atoms): 12 to 19 s each on 16 vCPUs (AMD EPYC).", "r²SCAN+rVV10 single point of a molecule in our DFT code, with a search for lower electronic states, 6 runs (2 to 5 atoms): 29 to 37 s each on 8 vCPUs (AMD EPYC).", "rev-vdW-DF2 single point of a molecule in our DFT code, with a search for lower electronic states, 6 runs (2 to 5 atoms): 18 to 26 s each on 8 vCPUs (AMD EPYC).", "RPBE single point of a molecule in our DFT code, with a search for lower electronic states, 6 runs (2 to 5 atoms): 9 to 12 s each on 8 vCPUs (AMD EPYC).", "HSE06-D3(BJ) single point of a molecule in our DFT code, with a search for lower electronic states, 6 runs (2 to 5 atoms): 17 to 28 s each on 8 vCPUs (AMD EPYC).", "ωB97M-V single point of a molecule in our DFT code, with a search for lower electronic states, 6 runs (2 to 5 atoms): 56 to 99 s each on 8 vCPUs (AMD EPYC).", "ωB97M-V single point in our DFT code, with a search for lower electronic states, 2 runs (188 atoms): 59 to 64 s each on one H100.", "HSE06-D3(BJ) single point in our DFT code, with a search for lower electronic states (188 atoms): 21 s on one H100.", "r²SCAN+rVV10 single point of the bulk crystal in our DFT code, with a search for lower electronic states (8 atoms): 5 s on 16 vCPUs (AMD EPYC).", "rev-vdW-DF2 single point of the bulk crystal in our DFT code, with a search for lower electronic states (8 atoms): 5 s on 16 vCPUs (AMD EPYC).", "RPBE single point of the bulk crystal in our DFT code, with a search for lower electronic states (8 atoms): 4 s on 16 vCPUs (AMD EPYC).", "HSE06-D3(BJ) single point of the bulk crystal in our DFT code, with a search for lower electronic states (8 atoms): 56 s on 16 vCPUs (AMD EPYC).", "ωB97M-V single point of the bulk crystal in our DFT code, with a search for lower electronic states (8 atoms): 18 s on one H200."]}